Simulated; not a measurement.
{"formula": "Ni8P", "space_group": "I4/mmm", "property": "magnetic ground state among collinear orders", "method": {"name": "r²SCAN", "program": "our DFT code", "known_error": "On metals of V to Ni other than oxides and halides in our tests, it told rightly whether a magnet has a net moment or is an antiferromagnet in 82 of 96, made strong magnets' net moments 14% too large on average, and gave moments to 13 of 22 that have no magnetic order. Its competing phases and elements may have used any of our builds. Put on one zero, their energies agreed within 0.13 meV per atom in nine of ten, but about one magnetic run in fifty ended in another state."}, "notes": ["The moments are spins alone, and a site's is that within a sphere whose radius is about 0.4 of its atom's shortest bond.", "A label such as Ni1 counts that element's sites, in the structure's order.", "Moments that are too large can reverse the polarisation's sign, as they do in iron.", "In our tests r²SCAN made most magnetic metals' net moments too large, a few by over half. A weak moment can be several times too large, and even a large one may not be real."], "caution": "Some of these results are doubtful; see the notes after them.", "values": {"magnetic_order": "ferromagnetic", "kind_of_order_is_decided_in_this_method": true, "net_moment_μB_per_formula_unit": 4.05, "magnetisation_T": 0.5, "site_moments_μB": {"Ni1": 0.5, "Ni2": 0.61}, "spin_polarisation_at_fermi_level_percent": -48, "list_of_orders": [{"order": "parallel spins", "energy_meV_per_magnetic_atom": 0}, {"order": "spins opposed in none of the Ni1–Ni1 pairs at 2.40 Å, all of the other Ni1–Ni2 pairs at 2.46 Å, all of the Ni1–Ni1 pairs at 2.50 Å and none of the Ni2–Ni2 pairs at 3.43 Å (0.3 μB on Ni)", "energy_meV_per_magnetic_atom": 30}, {"order": "spins opposed in all of the Ni2–Ni2 pairs at 3.43 Å (0.4 μB on only half of the Ni)", "energy_meV_per_magnetic_atom": 37}]}, "structure": {"cell": {"a": 7.321, "c": 3.498}, "sites": [["Ni", "8h", 0.3363, 0.3363, 0], ["Ni", "8i", 0.331, 0, 0], ["P", "2a", 0, 0, 0]], "relaxed_in": "r²SCAN", "starting_structure": "a calculated one from the Alexandria database"}, "ground_state": {"method": "r²SCAN", "program": "our DFT code", "energy_above_hull_meV_per_atom": 92}, "repeats": [{"of": "relaxation and ground state", "report": ["VASP relaxed Ni₈P again in r²SCAN, from our DFT code's structure but with its own starting spins, with VASP's own PAW files and energies of the elements. Our DFT code's values are in brackets.", "It has space group I4/mmm, with a = 7.320 Å (7.321 Å), c = 3.497 Å (3.498 Å), and no atom shifted by more than 0.003 Å within the cell.", "Formation energy: −0.100 eV per atom (−0.102).", "Volume: 10.41 Å³ per atom (10.41).", "Gap: 0.00 eV (0.00).", "Net moment: 4.12 μB per formula unit (4.05).", "Largest site moment: 0.62 μB (0.61).", "Magnetism: ferromagnetic, with a net moment of 4.12 μB per formula unit (μ₀M = 0.513 T). The moments within atomic spheres, whose radii are about 0.4 of each atom's shortest bond and so grow with it, are Ni1 0.51, Ni2 0.62 μB.", "This is the lowest state found from 11 collinear starts. On the structure relaxed from parallel spins, rougher runs with fewer k-points give the states these energies in meV per Ni, by the share of pairs that are opposed: parallel, 0; none of Ni1–Ni1 at 2.40 Å, half of other Ni1–Ni2 at 2.46 Å, half of Ni1–Ni1 at 2.50 Å and none of Ni2–Ni2 at 3.43 Å (0.2 to 0.5 μB on Ni), +28; none of Ni1–Ni1 at 2.40 Å, all of other Ni1–Ni2 at 2.46 Å, all of Ni1–Ni1 at 2.50 Å and none of Ni2–Ni2 at 3.43 Å (0.4 μB on Ni), +30; all of Ni1–Ni1 at 2.40 Å and none at 2.50 Å (0.2 μB on only half of the Ni), +41. With each relaxed and with the full k-points, the best other state lies 24 meV per Ni higher. The list leaves out further states, from +37 up."], "run_times": {"this_calculation": ["VASP, r²SCAN single point, 5 runs (9 atoms, light settings): from 1.7 min (48 k-points, spin-polarised) to 10 min (320 k-points, spin-polarised) on 4 vCPUs, summing to 26 min.", "VASP, r²SCAN single point, 10 runs (spin-polarised): from 5.9 min (9 atoms, 320 k-points, light settings) to 36 min (18 atoms, 288 k-points) on 16 vCPUs, summing to 2.5 h.", "The learned potential PET-OMat, finite-difference Hessian to precondition DFT's relaxation, 3 runs: from 8 s to 13 s (both of those: 9 atoms) on 4 vCPUs, summing to 32 s.", "VASP, r²SCAN relaxation, 3 runs (spin-polarised): from 6.8 min (9 atoms, 192 k-points, 2 steps) to 66 min (18 atoms, 96 k-points, 5 steps) on 16 vCPUs, summing to 84 min.", "VASP, r²SCAN single point with band energies (9 atoms, 648 k-points, bands at 129 k-points, spin-polarised): 16 min on 16 vCPUs (AMD EPYC).", "Together these used 68 vCPU-hours."]}}], "notes_on_the_results": {"notes": ["By their coarse meshes of k-points, the list's energies can be several meV off.", "The polarisation is averaged over about 0.1 eV, and is negative since it favours the minority spin.", "This is the lowest state found from 11 collinear starts. The list's distances and energies, per Ni, are from rougher runs with fewer k-points, on the structure relaxed from parallel spins. With the two compared states relaxed and with the full k-points, the best other state lies 27 meV per Ni higher. The list leaves out further states, from +37 up."]}}